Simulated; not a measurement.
{"material": "amorphous Si₇₄H₂₆ at 1.986 g/cm³", "nominal_atomic_percent": {"H": 26.0, "Si": 74.0}, "how_its_cells_were_made": "Learned potentials (NEPs) cooled 6 melts of about 123 atoms (starting temperature 2000 to 2300 K) at 4.5 to 280 K/ps, at the stated density. Of several coolings of each, the amorphous one of lowest energy was annealed by the learned potential PET-MAD. The amorphous ones were 6 from NEP89. VASP, in r²SCAN+rVV10 without spin, then relaxed each glass's atoms at 0 K. Springs hindered gas molecules from forming while it was hot. The density is an input. So fast a quench leaves far more dangling bonds than a real film has, and the composition may really crystallise or unmix.", "cell": "Number 1 of 6. One cell's values scatter about the glass's.", "atoms_in_the_cell": {"H": 32, "Si": 91}, "structure": {"method": "A learned potential's quench, last relaxed in r²SCAN+rVV10 by our DFT code.", "cubic_cell_side_angstrom": 12.934, "positions_angstrom": {"H": [[6.76, 5.64, 10.99], [4.06, 6.03, 10.8], [3.18, 4.4, 1.29], [7.82, 4.72, 4.84], [3.5, 11.87, 12.23], [1.32, 4.62, 11.23], [5.64, 3.39, 0.53], [7.75, 6.24, 1.3], [5.11, 4.94, 9.46], [2.28, 0.61, 0.85], [9.99, 3.94, 12.87], [1.41, 2.53, 11.66], [10.8, 2.6, 11.21], [2.74, 0.82, 6.37], [0.05, 12.77, 1.08], [11.54, 6.13, 4.6], [2.51, 0.68, 10.59], [4.71, 2.1, 2.37], [10.97, 0.99, 0.89], [8.24, 2.4, 1.25], [10.11, 2.81, 2.43], [5.5, 6.15, 12.76], [6.74, 1.48, 4.33], [7.81, 1.92, 12.17], [12.7, 0.64, 12.21], [1.05, 3.64, 1.55], [7.88, 12.33, 4.23], [2.64, 2.13, 7.61], [4.3, 2.1, 11.29], [3.49, 2.32, 0.3], [6.05, 3.83, 3.69], [12.63, 5.17, 0.98]], "Si": [[3.33, 10.78, 5.96], [12.37, 12.54, 11.19], [1.71, 11.69, 7.45], [7.7, 1.63, 7.14], [1.71, 2.84, 4.53], [6.38, 9.98, 12.32], [12.0, 12.82, 3.97], [1.62, 7.39, 9.65], [8.27, 8.65, 12.08], [7.39, 2.46, 10.85], [2.95, 10.71, 11.46], [10.98, 8.19, 10.34], [3.95, 7.38, 10.15], [5.11, 7.8, 2.57], [5.04, 6.72, 4.87], [11.39, 5.94, 10.73], [0.07, 0.52, 7.2], [10.42, 9.57, 12.18], [7.53, 7.14, 8.11], [2.89, 6.55, 3.61], [8.61, 12.28, 10.09], [9.67, 5.16, 12.07], [7.85, 4.7, 10.6], [4.51, 7.07, 0.46], [4.74, 9.76, 7.58], [5.18, 12.74, 9.25], [9.48, 1.35, 5.65], [8.76, 1.53, 9.24], [7.64, 9.84, 4.7], [8.01, 0.84, 3.87], [0.12, 2.72, 6.24], [1.66, 1.88, 10.34], [0.67, 4.4, 7.79], [1.13, 0.55, 1.8], [10.0, 12.79, 0.89], [4.84, 2.18, 0.88], [8.88, 6.86, 0.54], [2.31, 10.2, 3.93], [4.82, 12.49, 5.18], [10.07, 4.92, 7.1], [3.14, 4.62, 5.01], [5.11, 7.48, 8.12], [5.23, 1.98, 10.14], [11.05, 11.3, 2.42], [4.2, 9.93, 2.65], [7.97, 4.87, 8.23], [10.59, 5.74, 3.5], [0.62, 6.3, 0.64], [2.5, 3.22, 8.63], [10.69, 10.58, 7.19], [0.04, 10.06, 7.67], [0.61, 10.6, 11.68], [9.87, 9.55, 3.61], [7.02, 10.54, 6.99], [5.7, 11.17, 1.35], [1.12, 8.19, 3.94], [5.98, 11.08, 3.65], [2.86, 0.83, 4.89], [6.95, 7.72, 4.02], [11.07, 12.6, 6.09], [4.76, 3.72, 8.7], [0.45, 2.7, 2.54], [3.54, 6.4, 6.64], [4.35, 8.87, 11.89], [0.69, 5.97, 11.27], [10.88, 2.46, 9.72], [8.04, 0.95, 1.52], [8.7, 8.44, 9.73], [11.2, 3.48, 3.19], [11.52, 4.56, 8.86], [10.22, 11.84, 11.69], [8.49, 6.01, 4.5], [6.38, 3.61, 7.0], [1.34, 12.33, 3.81], [6.23, 12.75, 7.09], [12.24, 10.0, 0.73], [12.65, 1.01, 9.4], [3.41, 11.21, 9.12], [0.06, 8.23, 6.1], [5.43, 4.37, 4.94], [9.24, 7.04, 6.44], [6.52, 12.05, 11.13], [2.76, 5.83, 1.38], [1.28, 6.64, 7.4], [10.39, 7.64, 2.21], [10.86, 3.22, 5.52], [8.76, 10.49, 8.58], [10.69, 8.75, 5.72], [0.12, 9.17, 9.82], [6.09, 0.27, 0.3], [12.7, 8.07, 1.9]]}}, "density": {"method": "It's an input.", "g_per_cm3": 1.99}, "pressure": {"method": "The static pressure at that density, in r²SCAN+rVV10 by our DFT code.", "known_error": "It was within 1.5 GPa of VASP's in 19 films. It depends on the quench, and isn't a prediction of a deposited film's stress.", "gpa": 0.3}, "thermal_conductivity": {"method": "Calculated by the harmonic theory of Allen and Feldman, in r²SCAN+rVV10 without spin, by our plane-wave PAW DFT code. That relaxed the cell's atoms again at its volume, to 0.003 eV/Å, and found its force constants by perturbation theory, at 500 eV and the k-point (¼, ¼, ¼). They were interpolated to 4×4×4 wavevectors, with the long-ranged forces of the Born charges. A mode's diffusivity sums its couplings to the others by the heat flux, and we gave that sum's delta function a Gaussian's standard deviation of 1.1 meV, which is four spacings of the lower half of the modes. The modes have Bose–Einstein statistics, and the structure is frozen at every temperature. Anharmonicity, the long free paths of sound waves, any electrons' heat and a film's interfaces are left out.", "known_error": "It failed its check, and can read far too low. For 17 films of silicon nitride, silicon and carbon at room temperature, it gave a median 0.7 of the measured value, and 0.4 to 1.0 for eight in ten. It told them apart no better than one constant does. Hydrogenated silicon came out at a third of the measured value, and a bulk diamond-like carbon at under a tenth. Three carbon films read 0.8 to 1.5 at room temperature, and 0.4 to 0.9 at 100 K.", "cautions": ["Some of these results are doubtful; see the notes after them."], "at_300_k_w_per_m_k": 0.59, "along_x_y_and_z_at_300_k_w_per_m_k": [0.69, 0.52, 0.56], "by_temperature_w_per_m_k": {"100 K": 0.358, "150 K": 0.464, "200 K": 0.527, "250 K": 0.565, "300 K": 0.59, "400 K": 0.618, "500 K": 0.632, "600 K": 0.64}, "notes_on_the_results": {"cautions": ["In this cell, halving or doubling the Gaussian changes the value at 100 K by 12%."]}}, "dielectric_response": {"method": "Perturbation theory in r²SCAN+rVV10 by our DFT code, on a shifted 2×2×2 mesh, with the ions' part from the harmonic modes at Γ. One soft mode can dominate that part in a cell.", "known_error": "These weren't checked against measurements, and defect levels in a quenched cell's gap can inflate them. In 16 cells the electronic constant was a median 7% above that of a method in VASP, and the static one 11%.", "electronic_dielectric_constant": 11.2, "static_dielectric_constant": 12.2, "mean_born_charges_e": {"H": -0.59, "Si": 0.21}}, "run_times": ["r²SCAN+rVV10 relaxation, perturbation theory with a field and Allen–Feldman sums in our DFT code (123 atoms): 2,164 s on 16 vCPUs (AMD EPYC)."]}